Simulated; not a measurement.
{"formula": "Tl3PbCd2F9", "space_group": "P-3m1", "property": "relaxed structure and formation energy", "method": {"name": "r²SCAN", "program": "dft", "known_error": "On oxides and halides in our tests, it missed measured formation enthalpies by 0.07 eV per atom and volumes by 1% on average. Its competing phases and elements may have used any of our builds. Put on one zero, their energies agreed within 0.13 meV per atom in nine of ten, but about one magnetic run in fifty ended in another state."}, "notes": ["A learned potential took the relaxation's first steps, and DFT finished it. No distortion of lower symmetry was looked for, except any that an order of spins or orbitals brings, so the crystal may be unstable against one.", "The values with spin–orbit coupling rest on a further run, with no atom moved. All the others leave it out. In our tests on four compounds of Pb, formation energies lay 0.12 eV per atom below measured enthalpies on average without the coupling, and 0.03 below with it.", "The hull is built from a list of measured and predicted phases of these elements, in the same method. Most of those were relaxed by a learned potential and then loosely by DFT, which in a few left the potential's cell as it was.", "Without spin–orbit coupling, which lowers free atoms of Tl, Pb, Bi and Po, the cohesive energy is too high.", "A label such as Tl1 counts that element's sites, in the structure's order.", "The formation energy is relative to hcp Tl, fcc Pb, hcp Cd and F₂ molecules.", "Our list of phases has no other structure of this formula, so none was compared.", "Without spin–orbit coupling, the gap in r²SCAN of a halide of Tl or Pb is typically about 10% too narrow.", "With spin–orbit coupling a gap in r²SCAN is usually too narrow, so it needn't be nearer the real one than the gap without."], "values": {"formation_energy_eV_per_atom": -2.229, "energy_above_hull_meV_per_atom": 40, "cohesive_energy_eV_per_atom": 3.5, "band_gap_eV": 3.53, "gap_is_direct": true, "least_direct_gap_eV": 3.53, "density_g_per_cm3": 7.17, "volume_Å3_per_atom": 18.78, "magnetic_order": "none", "formation_energy_with_spin_orbit_eV_per_atom": -2.163, "band_gap_with_spin_orbit_eV": 3.32, "least_direct_gap_with_spin_orbit_eV": 3.32, "dimensions_of_bonding": 3, "is_polar": false, "nearest_neighbours_Å": {"Cd–F": 2.17, "Pb–F": 2.41, "Tl–F": 2.84}, "neighbours": {"Tl1": "12 F (6 at 3.04 and 6 at 3.15 Å) [TlF₁₂ cuboctahedron]", "Tl2": "9 F (3 at 2.84 and 6 at 3.16 Å)", "Pb": "6 F at 2.41 Å [PbF₆ octahedron, angles 79 to 101°]", "Cd": "6 F (3 at 2.17 and 3 at 2.26 Å) [CdF₆ octahedron, angles 88 to 96°]", "F1": "2 Cd at 2.26 Å (180° apart) and 4 Tl (2 at 2.84 and 2 at 3.15 Å)", "F2": "1 Cd at 2.17 Å, 1 Pb at 2.41 Å (Cd–F–Pb 169°) and 3 Tl (1 at 3.04 and 2 at 3.16 Å)"}, "shortest_distances_of_other_pairs_Å": {"Tl–Cd": 3.53}, "lowest_mixture_of_other_formulas": [{"formula": "TlCdF3", "space_group": "Pbam", "share_of_atoms": 0.667, "formation_energy_eV_per_atom": -2.26, "structure_is_from": "the Materials Project"}, {"formula": "PbF2", "space_group": "Fm-3m", "share_of_atoms": 0.2, "formation_energy_eV_per_atom": -2.557, "structure_is_from": "the Materials Project"}, {"formula": "TlF", "space_group": "Pbcm", "share_of_atoms": 0.133, "formation_energy_eV_per_atom": -1.882, "structure_is_from": "the Materials Project"}], "energy_above_that_mixture_meV_per_atom": 40}, "structure": {"cell": {"a": 6.296, "c": 8.206}, "sites": [["Tl", "1a", 0, 0, 0], ["Tl", "2d", "1/3", "2/3", 0.2665], ["Pb", "1b", 0, 0, 0.5], ["Cd", "2d", "1/3", "2/3", 0.8359], ["F", "3e", 0.5, 0, 0], ["F", "6i", 0.1629, 0.8371, 0.6989]], "relaxed_in": "r²SCAN", "before_relaxation": {"source": "a calculated one from the Alexandria database", "space_group": "P-3m1", "cell": {"a": 6.441, "c": 8.263}, "sites": [["Tl", "1a", 0, 0, 0], ["Tl", "2d", "1/3", "2/3", 0.2697], ["Pb", "1b", 0, 0, 0.5], ["Cd", "2d", "1/3", "2/3", 0.8343], ["F", "3e", 0.5, 0, 0], ["F", "6i", 0.1643, 0.8357, 0.6944]]}}, "notes_on_the_results": {"notes": ["Through its 12 F, Tl1 shares faces with 6 Tl, 2 Pb and 6 Cd, and corners with 6 Tl. Through its 9 F, Tl2 shares faces with 3 Tl and 4 Cd, edges with 3 Pb, and corners with 9 Tl. Through its 6 F, Pb shares faces with 2 Tl, edges with 6 Tl, and corners with 6 Cd. Through its 6 F, Cd shares faces with 7 Tl, and corners with 3 Pb and 3 Cd (Cd–F–Cd 180°).", "No moments survive from a start with parallel spins.", "The band gap is direct, at a point near k = (0.34, 0.31, 0.5). Here k is in the reciprocal axes of the conventional cell."]}, "run_times": {"relaxation_and_ground_state": ["The learned potential PET-MAD, first guess at the structure, which DFT may not use (15 atoms): 12 s on 4 vCPUs (AMD EPYC).", "r²SCAN single point, 2 runs (15 atoms, 36 k-points): 5 s and 13 s (spin-polarised) on 4 vCPUs (Intel Xeon).", "r²SCAN relaxation (15 atoms, 36 k-points, 5 steps): 12 s on 4 vCPUs (Intel Xeon).", "r²SCAN relaxation (15 atoms, 144 k-points, 2 steps): 10 s on 16 vCPUs (Intel Xeon).", "r²SCAN single point with band energies, 3 runs (15 atoms, 36 k-points): from 17 s (bands at 21 k-points) to 37 s (bands at 16 k-points) on 4 vCPUs (Intel Xeon), summing to 80 s.", "r²SCAN single point with band energies (15 atoms, 36 k-points, bands at 59 k-points): 9 s on 16 vCPUs (Intel Xeon).", "r²SCAN+SOC single point with band energies, 2 runs (15 atoms, 36 k-points): 13 s (bands at 11 k-points) and 16 s (with a search for the band edges over many further k-points) on 16 vCPUs.", "Together these used 21 vCPU-minutes."]}}